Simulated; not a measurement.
{"formula": "Sc2HfIr3", "space_group": "P4/mmm", "property": "optical response and colour of a metal", "method": {"name": "r²SCAN", "program": "dft", "known_error": "In our tests on 21 metals, its reflectance near 633 nm missed the measured one by 4 percentage points in the median, but by 19 to 28 in copper, TiN and AuAl₂, and in an earlier test by 38 in VN."}, "notes": ["The spectrum is that of independent particles, without local fields or spin–orbit coupling. The free electrons' damping isn't calculated, but taken as 0.1 eV. The transitions between bands are smeared by 0.1 eV, and their lifetimes, which would smooth peaks and dips, are left out.", "A reflectance is a flat surface's at normal incidence, and the colour is that of its mirror reflection in daylight. They and ε are means over polarisations. The film is free-standing and has that mean ε, and the sunlight is AM1.5G. The sphere is far smaller than the wavelength, and a value for a range is a mean over photon energy. The dip is the lowest clear local minimum from 390 to 750 nm, and its place is only rough.", "The lowest plasmon is taken as the first energy at which ε₁ rises through zero with an ε₂ under 2, or under 5 if that zero is sharp. The strongest peak of energy loss can lie far higher. Over 8 eV ε₁ often grazes zero, so the plasmon can be many eV wide, and another zero could have counted. Its energy hasn't been tested against measurement."], "caution": "The crystal's structure or ground state is in some doubt; see the notes after the results.", "structure": {"cell": {"a": 3.14, "c": 10.3}, "sites": [["Sc", "2g", 0, 0, 0.3379], ["Hf", "1a", 0, 0, 0], ["Ir", "1d", 0.5, 0.5, 0.5], ["Ir", "2h", 0.5, 0.5, 0.164]], "relaxed_in": "r²SCAN", "starting_structure": "a calculated one from the Alexandria database"}, "values": {"unscreened_plasma_energy_of_free_electrons_eV": 5.15, "least_unscreened_plasma_energy_over_polarisations_eV": 3.18, "polarisation_of_plasmon_and_onset": "along c", "lowest_plasmon_eV": 13.44, "interband_onset_eV": null, "reflectance_percent": {"450 nm": 39, "550 nm": 46, "633 nm": 59, "650 nm": 61}, "permittivity_at_633_nm": {"ε1": -4.2, "ε2": 15}, "dip_in_reflectance": {"wavelength_nm": 430, "reflectance_percent": 38}, "interband_ε2": {"0.5 eV": 35, "0.75 eV": 35, "1 eV": 30, "1.25 eV": 29, "1.5 eV": 29, "2 eV": 14, "3 eV": 11, "5 eV": 16}, "plasmonic_quality_−ε1/ε2_at_633_nm": 0.28, "colour_CIELAB": {"L*": 74, "a*": 7, "b*": 10, "C*": 12}, "sunlight_absorbed_by_an_opaque_piece_percent": 41, "daylight_through_a_10_nm_film_percent": 34, "width_of_hyperbolic_range_eV": 0.0, "absorption_of_a_small_sphere_in_water_um2_per_um3": {"400 to 700 nm": 18, "700 to 1350 nm": 4.1}, "mean_interband_ε2_from_800_to_2500_nm": 31}, "ground_state": {"method": "r²SCAN", "program": "dft", "energy_above_hull_meV_per_atom": 17, "magnetic_order": "none"}, "notes_on_the_results": {"notes": ["The free electrons' plasma energy is 5.15 eV (3.2 across c and 7.7 along c). The plasmon is given for light polarised along c, where the crystal conducts best. That polarisation's ε₁ first rises through zero at 2.39 eV, but with an ε₂ of 5.4 that is too damped to count as a plasmon. The lowest zero that is sharp, or has little loss, is the plasmon at 13.44 eV.", "Up to 8 eV, the mean ε₂ of the transitions between bands has a local peak of 19 at 4.6 eV. For light polarised along c, the ε₂ of the transitions between bands is already over 1 at 0.3 eV, the lowest energy that is looked at, so no onset is given. A clear window, in which it stays under 1 just above the plasmon, is looked for only where the plasmon lies under 5 eV.", "At 633 nm, depending on the polarisation, it reflects 56% across c and 63% along c, a contrast of 6 points by the unrounded values.", "Between 0.5 and 5 eV, a small sphere of it in water absorbs with its most prominent peak at 2.17 eV, where its cross-section for each volume is 22 μm² per μm³ and ε is −2.5 + 5.7i for the polarisation that absorbs most. By 5 eV that cross-section has risen further, to 33. The sphere's plasmon needs ε₁ near −3.5 and a small ε₂.", "From 0.48 eV to 1.54 eV, ε₁ is negative for one polarisation and positive for another, and that is the widest of several such stretches. But to count as hyperbolic it has to be larger in size than ε₂ in both, and no such range is 0.05 eV wide. Within that stretch it comes nearest at 1.16 eV, where ε is 9.3 + 38i across c and −29 + 15i along c.", "The remaining notes are on the crystal's structure and ground state.", "Another structure of this formula, one from Alexandria in space group Cmmm, lies 6 meV per atom below the crystal."]}, "run_times": {"this_property": ["r²SCAN single point with independent-particle optics (6 atoms, 588 k-points, 147-point k-mesh for the optics, 112 bands, k·p interpolation between the k-points): 49 s on 4 vCPUs (AMD EPYC)."]}}